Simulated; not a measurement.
{"formula": "Ba3Sr3Sb4As2", "space_group": "P-62m", "property": "band gap", "method": {"name": "HSE06, without phonons or spin–orbit coupling, but for the values that name the coupling", "program": "dft", "known_error": "In our tests on 27 semiconductors to which it gave under 1 eV, HSE06 missed the measured gap by 0.2 eV on average."}, "notes": ["The change that spin–orbit coupling makes to the gap is from HSE06 made self-consistent with it.", "In our tests on 16 gaps under 4 eV, HSE06 with the coupling was 0.2 eV narrower than measured on average, and it can be 1 eV narrower in an ionic crystal."], "values": {"band_gap_eV": 0.52, "gap_type": "indirect", "valence_top_at": "Γ", "conduction_bottom_at": "A", "least_direct_gap_eV": 1.28, "least_direct_gap_at": "A", "band_gap_with_spin_orbit_eV": 0.36, "least_direct_gap_with_spin_orbit_eV": 1.23}, "structure": {"cell": {"a": 8.854, "c": 6.619}, "sites": [["Ba", "3f", 0.298, 0, 0], ["Sr", "3g", 0.6628, 0, 0.5], ["Sb", "4h", "1/3", "2/3", 0.2247], ["As", "2e", 0, 0, 0.3119]], "relaxed_in": "r²SCAN+rVV10", "starting_structure": "a calculated one from the Open Quantum Materials Database"}, "ground_state": {"method": "r²SCAN+rVV10", "program": "dft", "energy_above_hull_meV_per_atom": 30, "band_gap_eV": 0.22, "band_gap_with_spin_orbit_eV": 0.09, "magnetic_order": "none"}, "run_times": {"this_property": ["HSE06 single point with band energies, 2 runs (12 atoms): 15 s (12 k-points, bands at 1 k-point) and 36 s (36 k-points, bands at 2 k-points) on 16 vCPUs (AMD EPYC).", "HSE06+SOC single point with band energies (12 atoms, 12 k-points, bands at 1 k-point): 49 s on 32 vCPUs (AMD EPYC).", "Together these used 40 vCPU-minutes."]}}